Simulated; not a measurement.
{"formula": "Cs4Zn2PbGe", "space_group": "Amm2", "property": "effective masses", "method": {"name": "r²SCAN without spin–orbit coupling or phonons, as the bare bands' conductivity masses, averaged over each edge's carriers at 300 K", "program": "The DFT code and BoltzTraP2 26.3.1", "known_error": "In our tests against HSE06 with spin–orbit coupling, r²SCAN's mean masses were 8% off for the electrons of 12 semiconductors and 13% off for the holes of nine, which were mostly too light."}, "notes": ["A carrier's mass is the harmonic mean over directions.", "The distance to the next band is the least at one k-point, among the states within 0.1 eV of the edge.", "Spin–orbit coupling on its heavy atoms can change the masses markedly."], "caution": "The crystal's structure or ground state is in some doubt; see the notes after the results.", "values": {"electron_mass_mₑ": 0.36, "electron_masses_by_direction_mₑ": {"along c": 0.34, "along b": 0.36, "along a": 0.38}, "electron_density_of_states_mass_mₑ": 0.32, "effective_density_of_conduction_states_at_300_K_per_cm3": 4.6e+18, "conduction_bottom_at": "Γ", "distance_to_the_next_conduction_band_eV": 0.29, "hole_mass_mₑ": 1.2, "hole_masses_by_direction_mₑ": {"along b": 0.68, "along a": 1.2, "along c": 3.3}, "hole_density_of_states_mass_mₑ": 1.2, "effective_density_of_valence_states_at_300_K_per_cm3": 3.4e+19, "valence_top_at": "Γ", "distance_to_the_next_valence_band_eV": 0.59}, "structure": {"cell": {"a": 6.903, "b": 11.941, "c": 8.133}, "sites": [["Cs", "4d", 0, 0.1613, 0], ["Cs", "4e", 0.5, 0.1689, 0.3134], ["Zn", "4c", 0.2752, 0, 0.6793], ["Pb", "2a", 0, 0, 0.4502], ["Ge", "2b", 0.5, 0, 0.9025]], "relaxed_in": "r²SCAN", "starting_structure": "a calculated one from the Open Quantum Materials Database"}, "ground_state": {"method": "r²SCAN", "program": "dft", "energy_above_hull_meV_per_atom": 0, "magnetic_order": "none"}, "notes_on_the_results": {"notes": ["The remaining notes are on the crystal's structure and ground state.", "Spin–orbit coupling narrows the gap in r²SCAN little, if at all. In our tests on such compounds of Pb, Bi or Po, that gap was typically 20 to 30% narrower than HSE06's, which may itself be too wide."]}, "run_times": {"this_property": ["r²SCAN single point with band energies, 2 runs (8 atoms, 72 k-points): 34 s (bands at 36 k-points) and 34 s (bands at 45 k-points) on 4 vCPUs (Intel Xeon).", "r²SCAN single point with band energies, 4 runs (8 atoms, 72 k-points): from 10 s (bands at 195 k-points) to 32 s (bands at 320 k-points) on 16 vCPUs, summing to 84 s.", "BoltzTraP2, band interpolation and Boltzmann transport (8 atoms, 4 bands, 454 irreducible k-points): 14 s on 4 vCPUs (AMD EPYC).", "Together these used 28 vCPU-minutes."]}}